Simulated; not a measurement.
{"formula": "NaBa3RuO6", "space_group": "R-3c", "property": "Mössbauer parameters", "of": {"nucleus": "99Ru"}, "method": {"name": "r²SCAN", "program": "dft", "known_error": "In our tests its isomer shifts missed 11 measured ones by 0.06 mm/s on average, of a range of 1.9."}, "notes": ["The parameters are for atoms at rest. Velocities are for the γ ray of 89.4 keV. The coupling is eQVzz, for the excited level's tabulated quadrupole moment Q of +231 mb (Stone, IAEA, INDC(NDS)-0833, 2021).", "The hyperfine field rests on the calculated magnetic order, leaves out its orbital and dipolar parts, which can be as large, and isn't given as a value. In our tests on two oxides, with parallel spins, it was 0.9 and 2.9 times the measured one.", "The isomer shift is against Ru metal, from the density at the nucleus by a straight line that is fitted to the measured shifts of 11 sites. Four of those are complex ions, which we calculated in salts of our own choice. We haven't compared this nucleus's calculated couplings with measured ones.", "The gradients are those of the magnetic state, whose order, uneven filling of the orbitals or slight distortion can give a site a gradient or an asymmetry that the structure's symmetry forbids.", "The gradient at Ru depends on how its open d shell is filled, which spin–orbit coupling, left out here, can change. In our tests on four salts of Fe with nearly degenerate d orbitals, the splittings were mostly 1.6 to 3 times too large.", "The remaining notes are on the crystal's structure and ground state.", "r²SCAN can choose the wrong magnetic order, or give one to a crystal that really has none."], "caution": "The crystal's structure or ground state is in some doubt; see the notes after the results.", "structure": {"cell": {"a": 10.145, "c": 11.867}, "sites": [["Na", "6a", 0, 0, 0.25], ["Ba", "18e", 0.3565, 0, 0.25], ["Ru", "6b", 0, 0, 0], ["O", "36f", 0.0173, 0.1664, 0.4017]], "relaxed_in": "r²SCAN", "starting_structure": "a measured one from the Crystallography Open Database"}, "values": {"sites": {"Ru": {"isomer_shift_mm_per_s": 0.03, "quadrupole_coupling_mm_per_s": -0.04, "Vzz_1e21_V_per_m2": -0.46, "asymmetry": 0, "Vzz_axis": "along c", "contact_hyperfine_field_T": null}}}, "ground_state": {"method": "r²SCAN", "program": "dft", "energy_above_hull_meV_per_atom": 0, "magnetic_order": "antiferromagnetic"}, "notes_on_the_results": {"notes": ["At Ru the calculation gives a contact hyperfine field of size 47.6 T.", "By Löwdin's projections, Ru's d orbitals hold 6.01 electrons, and dxy + dx²−y² − (dxz + dyz)/2 − dz² is +0.02, with z along the axis of Vzz. These counts move charge from anions to cations, so they compare only between sites with like neighbours, and to about 0.03 electron. A positive imbalance makes Vzz more positive, but uneven p orbitals, which aren't counted, often outweigh it.", "The remaining notes are on the crystal's structure and ground state.", "Without a U, the gap in r²SCAN of a compound with moments on an open d shell can be several times too narrow.", "The ground state leaves out spin–orbit coupling, which is strong on Ru, and can change or remove the moments, and with them the order and any gap."]}, "run_times": {"this_property": ["r²SCAN single point with electric field gradients (22 atoms, 112 k-points, spin-polarised): 23 s on 16 vCPUs (AMD EPYC).", "r²SCAN single point (22 atoms, 112 k-points, spin-polarised): 31 s on 16 vCPUs (AMD EPYC).", "Together these used 14 vCPU-minutes."]}}